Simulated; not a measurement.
{"formula": "Pd5PtCu6", "space_group": "Cmmm", "property": "relaxed structure and formation energy", "method": {"name": "r²SCAN", "program": "dft", "known_error": "On alloys and other crystals with few anions or none in our tests, it missed measured formation enthalpies by 0.05 eV per atom and volumes by 1.5% on average. Its competing phases and elements may have used any of our builds. Put on one zero, their energies agreed within 0.13 meV per atom in nine of ten, but about one magnetic run in fifty ended in another state."}, "notes": ["A learned potential took the relaxation's first steps, and DFT finished it. No distortion of lower symmetry was looked for, except any that an order of spins or orbitals brings, so the crystal may be unstable against one.", "The values with spin–orbit coupling rest on a further run, with no atom moved. All the others leave it out.", "The hull is built from a list of measured and predicted phases of these elements, in the same method. Most of those were relaxed by a learned potential and then loosely by DFT, which in a few left the potential's cell as it was.", "In our tests the cohesive energies of 22 transition metals missed by 0.4 eV per atom on average, and a compound carries its elements' errors in proportion.", "The states at the Fermi level are averaged over about 0.1 eV.", "A label such as Pd1 counts that element's sites, in the structure's order.", "The formation energy is relative to fcc Pd (ferromagnetic in r²SCAN, unlike the real metal; the moments lower that metal by about 10 meV per Pd atom), fcc Pt and fcc Cu.", "Our list of phases has no other structure of this formula, so none was compared."], "values": {"formation_energy_eV_per_atom": -0.129, "energy_above_hull_meV_per_atom": 5, "cohesive_energy_eV_per_atom": 4.26, "band_gap_eV": 0.0, "states_at_fermi_level_per_eV_per_atom": 0.67, "unenhanced_sommerfeld_coefficient_mJ_per_K2_per_mol_of_atoms": 1.58, "density_g_per_cm3": 11.57, "volume_Å3_per_atom": 13.25, "magnetic_order": "none", "formation_energy_with_spin_orbit_eV_per_atom": -0.126, "band_gap_with_spin_orbit_eV": 0.0, "states_at_fermi_level_with_spin_orbit_per_eV_per_atom": 0.64, "dimensions_of_bonding": 3, "is_polar": false, "nearest_neighbours_Å": {"Pd–Cu": 2.58, "Pt–Cu": 2.58}, "neighbours": {"Pd1": "8 Cu at 2.58 Å, 2 Pt at 2.97 Å and 4 Pd at 2.99 Å", "Pd2": "8 Cu (6 at 2.58 and 2 at 2.59 Å) and 6 Pd (4 at 2.97 and 2 at 2.99 Å)", "Pd3": "8 Cu (6 at 2.58 and 2 at 2.59 Å), 4 Pd (2 at 2.97 and 2 at 2.98 Å) and 2 Pt at 2.99 Å", "Pt": "8 Cu at 2.58 Å and 6 Pd (2 at 2.97 and 4 at 2.99 Å)", "Cu1": "6 Pd (2 at 2.58 and 4 at 2.59 Å), 2 Pt at 2.58 Å and 6 Cu (2 at 2.97 and 4 at 2.98 Å)", "Cu2": "7 Pd at 2.58 Å, 1 Pt at 2.58 Å and 6 Cu (1 at 2.97, 3 at 2.98 and 2 at 2.99 Å)"}, "lowest_mixture_of_other_formulas": [{"formula": "PdCu", "space_group": "Pm-3m", "share_of_atoms": 0.833, "formation_energy_eV_per_atom": -0.124, "structure_is_from": "the Materials Project"}, {"formula": "PtCu", "space_group": "R-3m", "share_of_atoms": 0.167, "formation_energy_eV_per_atom": -0.184, "structure_is_from": "the Materials Project"}], "energy_above_that_mixture_meV_per_atom": 5}, "structure": {"cell": {"a": 4.223, "b": 12.669, "c": 5.945}, "sites": [["Pd", "2a", 0, 0, 0], ["Pd", "4i", 0, 0.3324, 0], ["Pd", "4j", 0, 0.333, 0.5], ["Pt", "2d", 0, 0, 0.5], ["Cu", "4l", 0, 0.5, 0.2499], ["Cu", "8n", 0, 0.1663, 0.2503]], "relaxed_in": "r²SCAN", "before_relaxation": {"source": "a calculated one from the Alexandria database", "space_group": "Cmmm", "cell": {"a": 4.292, "b": 12.865, "c": 5.974}, "sites": [["Pd", "2a", 0, 0, 0], ["Pd", "4i", 0, 0.3323, 0], ["Pd", "4j", 0, 0.3333, 0.5], ["Pt", "2d", 0, 0, 0.5], ["Cu", "4l", 0, 0.5, 0.2497], ["Cu", "8n", 0, 0.1664, 0.2507]]}}, "notes_on_the_results": {"notes": ["The relaxed crystal is itself among the listed phases, one from Alexandria.", "No lower state came from starting with parallel spins."]}, "run_times": {"relaxation_and_ground_state": ["The learned potential PET-MAD, first guess at the structure, which DFT may not use (12 atoms): 15 s on 4 vCPUs (AMD EPYC).", "r²SCAN single point, 5 runs (12 atoms): from 12 s (192 k-points, light settings) to 27 s (540 k-points) on 4 vCPUs (AMD EPYC), summing to 1.7 min.", "r²SCAN relaxation (12 atoms, 270 k-points, 5 steps): 12 s on 16 vCPUs (AMD EPYC).", "r²SCAN single point with band energies (12 atoms, 270 k-points, bands at 244 k-points): 30 s on 16 vCPUs (AMD EPYC).", "r²SCAN single point with density of states (12 atoms, 144 k-points, 1,152-point k-mesh for the density of states): 13 s on 16 vCPUs (AMD EPYC).", "r²SCAN+SOC single point with density of states (12 atoms, 144 k-points, 1,152-point k-mesh for the density of states): 49 s on 16 vCPUs (AMD EPYC).", "Together these used 35 vCPU-minutes."]}}